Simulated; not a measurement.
{"material": "amorphous SiO₂/largely crystalline HfO₂ with an oxide layer of 50% Ca and 50% Y", "family": "dipole layers between amorphous silica and largely crystalline hafnia", "design": {"dopant": "Ca", "codopant": "Y", "share": 50}, "added_cations_1e14_per_cm2": {"Ca": 3.63, "Y": 3.63}, "method": "Learned potentials made this structure. NEP89 quenched the two films, and PET-MAD relaxed them, and then, with every mass set to 25 u, melted the middle of the stack at 5000 K, held it at 3200 K for 4.5 ps, cooled it to 1400 K in 9 ps and then to 100 K, and relaxed it. r²SCAN at 500 eV (PAW, Γ point, dipole correction) then relaxed it for up to 12 steps, towards 0.12 eV/Å. Atoms tagged 0 stayed where the potentials put them, and those tagged 2 moved as one body. The undoped stacks' and crystalline oxides' values were calculated beforehand in the DFT code, with the same PAW files. A threshold shift is the vacuum step of a blank, which is the same stack with a layer of HfO₂, less this stack's.", "check_against_measurements": "This method missed its check: for six elements, differences between mean shifts were 0.32 V off, where 0.25 was allowed and predicting no change gives 0.44. That supports a large change's direction, and not its size. The other quantities are unchecked. No measured shift was compared for Ca. Measured with Y alone, in other stacks: −0.14 V for 0.1 nm of its oxide, and −0.22 V for 0.7 nm (Zheng et al., IEEE Transactions on Electron Devices, 2022).", "limits": "There is no silicon channel, gate metal or fixed charge, and the layer was put at the interface by hand. The potentials have no explicit long-range electrostatics. PET-MAD's energies favour large dipoles more than r²SCAN's do, so it probably exaggerates differences between layers. The slab's free faces can set its gap. The melt's height is fixed by an assumed volume for each oxide, which the added thickness mostly repeats.", "note": "This is one small glass. Its step scatters from glass to glass by 0.6 to 1.2 V, depending on the layer, so only the mean of many is a prediction. A state's shares are as the DFT code divides it among the atoms, and another division would give other shares.", "zero_of_the_shifts": "The blank only adds HfO₂ to HfO₂, which should shift nothing, yet its vacuum step lies 0.26 ± 0.05 V from that of the stack with no layer, for an unknown cause. So the zero of these shifts is unsure by about that much, and those from the blank were mostly more negative than the measured ones.", "threshold_shift_of_all_cells_V": {"mean": -0.735, "standard_error": 0.08, "cells": 128, "mean_from_the_stack_with_no_layer": -0.47}, "r2SCAN": {"vacuum_step_hafnia_less_silica_eV": -1.49, "slab_gap_eV": 3.698, "highest_filled_state_shares": {"O": 0.94, "Si": 0.01, "Hf": 0.0, "Y": 0.04, "Ca": 0.01}, "lowest_empty_state_shares": {"O": 0.51, "Si": 0.0, "Hf": 0.48, "Y": 0.01, "Ca": 0.0}, "threshold_shift_V": -0.118, "largest_force_left_eV_per_angstrom": 0.103, "dopants": {"Ca": {"effective_coordination_number": 5.54, "oxygen_bond_angstrom": 2.386, "share_of_its_oxygens_on_Si": 0.65, "share_of_its_oxygens_on_Hf": 0.48}, "Y": {"effective_coordination_number": 5.1, "oxygen_bond_angstrom": 2.248, "share_of_its_oxygens_on_Si": 0.6, "share_of_its_oxygens_on_Hf": 0.45}}, "Si_O_Si_bridges": 38, "oxygens_on_one_Si": 20, "O_O_bonds": 0}, "structure_from_the_learned_potentials": {"cell_angstrom": [10.5, 10.5, 29.0], "elements": "O O O Si O Si O Si O O O Si Si O Si O Si O O Si O O O Si Si O O O Si Si O Si O Si O Si O Si O Si O O Si O Si O O O O Si O O O O O O O O O O Si O Si O Si O O O O O Si O Hf Hf O Hf O O O O O O Hf O Hf Hf O Hf O Hf O O O O O Hf Hf Hf O O Hf O Hf O O O O Hf Hf O O O Hf O O O Hf O O Hf O O O Hf O O O O O O Hf O Hf O O O Hf O O Hf O O Hf O O Y O Y Ca O Y O O Ca O O Y Ca Ca O O O", "tags": "111010011010001111101001000000111001010101100100101101010011110010001110222112122122121111221112111212121121212122121122212221212111212212121221111111111111111111", "positions_angstrom": [[2.657, 6.119, 10.137], [5.999, 10.215, 11.774], [4.591, 10.278, 9.688], [3.048, 6.274, 8.538], [6.273, 8.288, 9.996], [3.704, 4.766, 6.073], [3.866, 1.414, 7.583], [5.204, 9.24, 10.785], [9.573, 8.643, 12.55], [5.513, 8.206, 5.458], [7.292, 1.606, 13.257], [8.765, 9.824, 6.391], [5.03, 0.634, 8.4], [2.208, 0.648, 5.634], [0.326, 9.182, 11.732], [1.942, 9.536, 17.892], [5.645, 7.114, 9.09], [7.336, 9.632, 14.336], [7.302, 6.127, 12.042], [8.962, 6.721, 6.582], [6.028, 6.514, 17.794], [8.94, 5.704, 7.861], [10.147, 10.12, 5.546], [2.832, 7.123, 11.487], [7.987, 1.631, 8.377], [7.657, 6.452, 5.611], [0.04, 3.918, 9.019], [5.44, 9.821, 7.508], [5.764, 9.775, 5.901], [8.961, 4.293, 8.658], [2.289, 0.309, 9.974], [7.623, 0.711, 14.574], [0.297, 1.429, 8.873], [3.611, 1.467, 5.983], [2.461, 5.691, 5.47], [5.756, 5.99, 16.184], [8.666, 0.412, 7.58], [1.072, 1.697, 12.578], [1.766, 6.825, 7.716], [0.934, 10.465, 9.126], [6.324, 6.992, 7.655], [8.187, 4.571, 10.014], [3.089, 1.596, 10.581], [6.371, 1.542, 8.45], [6.106, 6.777, 6.05], [0.924, 2.615, 13.871], [8.414, 3.063, 7.728], [5.112, 5.533, 5.647], [0.086, 9.541, 10.149], [1.471, 6.856, 6.107], [6.346, 3.693, 11.539], [8.153, 1.581, 10.031], [4.819, 0.511, 5.306], [3.084, 6.002, 12.627], [8.879, 8.308, 6.987], [5.768, 5.705, 9.921], [3.632, 4.993, 7.693], [3.628, 3.132, 5.66], [0.71, 0.074, 12.61], [0.251, 2.395, 11.335], [2.621, 10.119, 16.401], [4.08, 8.222, 11.408], [1.202, 9.896, 6.053], [1.726, 8.403, 5.573], [6.951, 5.072, 10.928], [1.096, 9.805, 7.657], [4.09, 7.516, 8.736], [7.354, 10.024, 5.574], [4.176, 5.811, 15.988], [2.328, 2.889, 9.868], [0.696, 2.7, 9.804], [10.402, 6.494, 5.84], [4.104, 9.422, 23.26], [9.36, 9.417, 23.272], [5.25, 0.668, 23.694], [2.941, 9.431, 19.64], [1.35, 6.392, 15.617], [0.324, 2.416, 21.875], [0.838, 2.336, 18.067], [5.576, 5.92, 21.875], [5.246, 4.171, 23.689], [4.132, 8.013, 19.2], [4.1, 5.918, 23.259], [8.106, 2.417, 21.689], [7.368, 0.749, 18.03], [1.442, 0.668, 22.157], [6.045, 4.357, 20.045], [10.076, 6.254, 16.359], [6.327, 2.595, 17.961], [2.203, 3.891, 18.326], [0.327, 9.418, 21.877], [8.102, 5.92, 21.688], [1.529, 8.069, 19.983], [1.197, 0.46, 20.043], [0.986, 4.058, 20.099], [1.436, 7.667, 22.154], [8.013, 3.932, 17.475], [5.292, 2.554, 19.68], [6.647, 7.51, 20.068], [2.81, 0.673, 23.633], [10.48, 9.175, 19.079], [0.004, 7.663, 23.687], [5.056, 6.207, 19.629], [5.246, 7.669, 23.691], [9.0, 3.844, 19.411], [6.991, 9.343, 17.6], [8.065, 0.669, 23.651], [7.744, 7.7, 18.442], [4.101, 2.418, 23.262], [3.596, 2.515, 18.802], [2.849, 5.915, 21.67], [8.855, 2.071, 17.607], [1.438, 4.166, 22.155], [2.855, 9.429, 21.672], [2.67, 1.738, 12.155], [5.582, 9.421, 21.88], [10.147, 2.071, 19.518], [1.307, 0.224, 15.702], [2.807, 4.17, 23.628], [9.358, 2.414, 23.272], [0.321, 5.916, 21.872], [0.773, 5.722, 18.177], [8.061, 7.669, 23.645], [6.692, 4.169, 22.171], [0.003, 4.165, 23.69], [9.512, 4.264, 16.171], [2.854, 2.416, 21.671], [6.342, 0.824, 19.854], [2.807, 7.67, 23.623], [9.397, 7.612, 19.804], [10.017, 5.576, 19.698], [9.139, 0.219, 19.189], [9.356, 5.915, 23.271], [8.593, 5.884, 18.008], [8.06, 4.168, 23.645], [8.11, 9.426, 21.689], [6.664, 1.649, 11.386], [0.008, 0.666, 23.692], [3.295, 8.771, 15.838], [6.696, 0.67, 22.174], [9.773, 8.332, 17.403], [5.58, 2.419, 21.881], [6.691, 7.67, 22.172], [3.572, 5.328, 18.716], [9.224, 7.205, 14.929], [2.682, 4.982, 14.6], [1.53, 8.063, 11.757], [4.697, 2.653, 15.979], [2.739, 7.091, 17.272], [6.637, 1.094, 15.88], [7.764, 7.638, 13.45], [4.642, 2.033, 10.63], [2.421, 3.577, 16.372], [5.532, 9.305, 15.742], [6.492, 4.519, 16.203], [3.871, 0.644, 16.587], [0.225, 2.203, 15.879], [10.195, 9.358, 14.773], [4.129, 3.996, 11.894], [6.349, 7.142, 15.247], [9.161, 0.872, 15.052], [4.204, 3.494, 14.12]]}, "structure_after_r2SCAN": {"cell_angstrom": [10.5, 10.5, 29.0], "elements": "O O O Si O Si O Si O O O Si Si O Si O Si O O Si O O O Si Si O O O Si Si O Si O Si O Si O Si O Si O O Si O Si O O O O Si O O O O O O O O O O Si O Si O Si O O O O O Si O Hf Hf O Hf O O O O O O Hf O Hf Hf O Hf O Hf O O O O O Hf Hf Hf O O Hf O Hf O O O O Hf Hf O O O Hf O O O Hf O O Hf O O O Hf O O O O O O Hf O Hf O O O Hf O O Hf O O Hf O O Y O Y Ca O Y O O Ca O O Y Ca Ca O O O", "tags": "111010011010001111101001000000111001010101100100101101010011110010001110222112122122121111221112111212121121212122121122212221212111212212121221111111111111111111", "positions_angstrom": [[2.636, 6.144, 10.127], [6.019, 10.212, 11.753], [4.584, 10.269, 9.674], [3.048, 6.274, 8.538], [6.269, 8.288, 9.999], [3.704, 4.766, 6.073], [3.866, 1.414, 7.583], [5.2, 9.251, 10.771], [9.509, 8.718, 12.491], [5.513, 8.206, 5.458], [7.202, 1.733, 13.185], [8.765, 9.824, 6.391], [5.03, 0.634, 8.4], [2.208, 0.648, 5.634], [0.286, 9.245, 11.708], [1.805, 9.732, 17.754], [5.642, 7.117, 9.084], [7.31, 9.794, 14.314], [7.291, 6.132, 12.031], [8.962, 6.721, 6.582], [5.888, 6.748, 17.625], [8.94, 5.704, 7.861], [10.147, 10.12, 5.546], [2.796, 7.185, 11.453], [7.987, 1.631, 8.377], [7.657, 6.452, 5.611], [0.04, 3.918, 9.019], [5.44, 9.821, 7.508], [5.764, 9.775, 5.901], [8.961, 4.293, 8.658], [2.285, 0.313, 9.961], [7.537, 0.883, 14.518], [0.323, 1.451, 8.822], [3.611, 1.467, 5.983], [2.461, 5.691, 5.47], [5.613, 6.182, 16.026], [8.666, 0.412, 7.58], [1.055, 1.738, 12.56], [1.766, 6.825, 7.716], [0.929, 10.484, 9.108], [6.324, 6.992, 7.655], [8.19, 4.581, 10.016], [3.072, 1.602, 10.577], [6.371, 1.542, 8.45], [6.106, 6.777, 6.05], [0.905, 2.737, 13.794], [8.414, 3.063, 7.728], [5.112, 5.533, 5.647], [0.042, 9.605, 10.13], [1.471, 6.856, 6.107], [6.303, 3.708, 11.481], [8.172, 1.596, 10.02], [4.819, 0.511, 5.306], [3.047, 6.069, 12.582], [8.879, 8.308, 6.987], [5.757, 5.712, 9.913], [3.632, 4.993, 7.693], [3.628, 3.132, 5.66], [0.662, 0.125, 12.609], [0.241, 2.4, 11.298], [2.496, 10.305, 16.271], [4.064, 8.257, 11.401], [1.202, 9.896, 6.053], [1.726, 8.403, 5.573], [6.944, 5.081, 10.914], [1.096, 9.805, 7.657], [4.09, 7.516, 8.736], [7.354, 10.024, 5.574], [4.039, 5.935, 15.862], [2.331, 2.903, 9.865], [0.702, 2.703, 9.778], [10.402, 6.494, 5.84], [3.965, 9.68, 23.112], [9.222, 9.675, 23.124], [5.112, 0.926, 23.546], [2.807, 9.674, 19.493], [1.221, 6.555, 15.451], [0.186, 2.674, 21.727], [0.712, 2.563, 17.96], [5.438, 6.178, 21.727], [5.108, 4.429, 23.541], [3.99, 8.245, 19.066], [3.961, 6.176, 23.111], [7.968, 2.675, 21.541], [7.233, 0.965, 17.905], [1.303, 0.926, 22.009], [5.931, 4.607, 19.902], [9.96, 6.44, 16.219], [6.201, 2.826, 17.826], [2.087, 4.101, 18.214], [0.189, 9.676, 21.729], [7.963, 6.178, 21.54], [1.389, 8.315, 19.855], [1.065, 0.696, 19.9], [0.871, 4.314, 19.964], [1.298, 7.925, 22.005], [7.908, 4.153, 17.334], [5.178, 2.807, 19.536], [6.518, 7.751, 19.91], [2.672, 0.931, 23.484], [10.35, 9.394, 18.922], [-0.135, 7.921, 23.539], [4.934, 6.453, 19.474], [5.108, 7.927, 23.542], [8.895, 4.081, 19.269], [6.851, 9.568, 17.472], [7.926, 0.927, 23.502], [7.609, 7.92, 18.28], [3.962, 2.676, 23.114], [3.472, 2.72, 18.69], [2.711, 6.173, 21.522], [8.726, 2.29, 17.504], [1.299, 4.424, 22.006], [2.717, 9.687, 21.524], [2.653, 1.728, 12.148], [5.443, 9.679, 21.732], [10.004, 2.287, 19.385], [1.185, 0.404, 15.577], [2.668, 4.428, 23.48], [9.22, 2.672, 23.124], [0.183, 6.174, 21.724], [0.664, 5.947, 18.032], [7.923, 7.927, 23.497], [6.553, 4.427, 22.023], [-0.135, 4.423, 23.541], [9.42, 4.447, 16.048], [2.715, 2.674, 21.523], [6.203, 1.068, 19.728], [2.669, 7.928, 23.474], [9.26, 7.844, 19.647], [9.904, 5.82, 19.546], [9.009, 0.429, 19.046], [9.217, 6.173, 23.123], [8.471, 6.101, 17.863], [7.922, 4.426, 23.497], [7.972, 9.684, 21.541], [6.632, 1.678, 11.316], [-0.131, 0.924, 23.544], [3.178, 8.96, 15.711], [6.557, 0.928, 22.026], [9.655, 8.55, 17.24], [5.442, 2.677, 21.733], [6.552, 7.928, 22.024], [3.461, 5.54, 18.578], [9.026, 7.368, 14.842], [2.529, 5.074, 14.483], [1.498, 8.133, 11.711], [4.57, 2.836, 15.89], [2.613, 7.273, 17.108], [6.519, 1.288, 15.784], [7.631, 7.803, 13.308], [4.625, 2.016, 10.607], [2.306, 3.74, 16.277], [5.4, 9.499, 15.598], [6.391, 4.737, 16.059], [3.744, 0.829, 16.483], [0.13, 2.397, 15.785], [10.018, 9.524, 14.728], [4.096, 4.077, 11.806], [6.154, 7.333, 15.056], [9.063, 1.086, 14.99], [4.097, 3.619, 14.02]]}, "run_times": ["melt and quench of 2 cells with the learned potential PET-MAD, 64 runs (162 atoms): 2,284 to 5,014 s each on 4 vCPUs (AMD EPYC, Intel Xeon).", "r²SCAN relaxation, 128 runs (162 atoms): 101 to 951 s each on 16 vCPUs (AMD EPYC, Intel Xeon).", "HSE06 single point, 4 runs (162 atoms): 421 to 576 s each on 16 vCPUs (AMD EPYC)."]}